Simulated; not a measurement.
{"formula": "HfTaCr4", "space_group": "F-43m", "property": "surface energy and work function", "of": {"face": "(1 1 0)", "termination": "half a plane of Cr, with HfTaCr2 at 1.23 Å beneath it as cut"}, "method": {"name": "r²SCAN on a slab", "program": "dft", "known_error": "In our r²SCAN tests, work functions were 0.2 eV too low on average and up to 0.7 (37 faces of 16 crystals), and five elements' mean surface energies within 21% of measurement; compounds' are untested."}, "notes": ["The slab has no spin, so any moment that Cr would take up at the face is left out.", "The surface stress is rough: in our test on one face of a metal, it went from 0.8 to 1.9 N/m with the mesh and the thickness.", "The cut leaves half of one plane on each side, and a face that ends in a whole plane can have very different values.", "The cut breaks 20.4 Hf–Cr (2.89 Å), 20.4 Ta–Cr (2.89 Å), 17.5 Cr–Cr (2.46 to 2.47 Å) and 5.8 Hf–Ta (3.02 Å) bonds per nm², for the two new faces together.", "The slab is bare and stoichiometric. A learned potential (PET-OMat) chose its cut and starting positions, from which r²SCAN relaxed it. A reconstruction may have been missed, and no other thickness was tried.", "The values leave out spin–orbit coupling.", "The remaining notes are on the crystal's structure and ground state.", "r²SCAN puts the magnetic metals Cr, Fe and Co too low in energy beside many of their compounds, so one that has been made can seem unstable, most of all where that element is among its competing phases."], "values": {"surface_energy_J_per_m2": 3.35, "work_function_eV": 4.26, "tensile_surface_stress_averaged_over_directions_N_per_m": 3.1, "outer_atoms_move_out_from_slab_middle_A": {"Cr": -0.28}}, "structure": {"cell": {"a": 6.97}, "sites": [["Hf", "4a", 0, 0, 0], ["Ta", "4c", 0.25, 0.25, 0.25], ["Cr", "16e", 0.6248, 0.6248, 0.6248]], "relaxed_in": "r²SCAN", "starting_structure": "a calculated one, made by putting other elements into a structure from the Materials Project or the Crystallography Open Database and relaxing it with the learned potential PET-OMat", "slab": {"atoms": 60, "thickness_A": 12.3, "surface_cell": {"a": 6.97, "b": 9.86, "gamma": 90.0}}}, "ground_state": {"method": "r²SCAN", "program": "dft", "energy_above_hull_meV_per_atom": 66, "magnetic_order": "none"}, "notes_on_the_results": {"notes": ["Another cut of this face gives 3.35 J/m², as the mean of its two sides.", "Another cut of this face gives 3.36 J/m², as the mean of its two sides."]}, "run_times": {"this_property": ["The learned potential PET-OMat, first guess at the structure, which DFT may not use (6 atoms): 9 s on 4 vCPUs (AMD EPYC).", "The learned potential PET-OMat, screening and relaxations of candidate slabs, 3 runs (at most 112 atoms): from 45 s (1 face) to 2.5 min (7 faces) on 16 vCPUs, summing to 4.3 min.", "r²SCAN relaxation in a fixed cell, 7 runs (cell with vacuum): from 21 s (24 atoms, 64 k-points, 6 steps) to 6.2 min (48 atoms, 32 k-points, 11 steps) on 16 vCPUs, summing to 18 min.", "r²SCAN single point, 10 runs: from 17 s (24 atoms, 121 k-points, cell with vacuum) to 4.6 min (48 atoms, 66 k-points, cell with vacuum) on 16 vCPUs, summing to 19 min.", "r²SCAN single point, 3 runs (6 atoms): from 68 s (2,057 k-points) to 87 s (2,376 k-points) on 4 vCPUs, summing to 3.8 min.", "Together these used 11 vCPU-hours.", "These runs were for 7 cuts of its faces together."]}}